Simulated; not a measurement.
{"material": "amorphous SiO₂/largely crystalline HfO₂ with an oxide layer of Sc", "family": "dipole layers between amorphous silica and largely crystalline hafnia", "design": {"dopant": "Sc", "codopant": null, "share": 50}, "added_cations_1e14_per_cm2": {"Sc": 7.26}, "method": "Learned potentials made this structure. NEP89 quenched the two films, and PET-MAD relaxed them, and then, with every mass set to 25 u, melted the middle of the stack at 5000 K, held it at 3200 K for 4.5 ps, cooled it to 1400 K in 9 ps and then to 100 K, and relaxed it. r²SCAN at 500 eV (PAW, Γ point, dipole correction) then relaxed it for up to 12 steps, towards 0.12 eV/Å. Atoms tagged 0 stayed where the potentials put them, and those tagged 2 moved as one body. The undoped stacks' and crystalline oxides' values were calculated beforehand in the DFT code, with the same PAW files. A threshold shift is the vacuum step of a blank, which is the same stack with a layer of HfO₂, less this stack's.", "check_against_measurements": "This method missed its check: for six elements, differences between mean shifts were 0.32 V off, where 0.25 was allowed and predicting no change gives 0.44. That supports a large change's direction, and not its size. The other quantities are unchecked. Measured with Sc alone, in other stacks: −0.05 V for a whole film of its oxide, with fixed charge taken out (Adachi et al., ECS Transactions 11(4), 157, 2007).", "limits": "There is no silicon channel, gate metal or fixed charge, and the layer was put at the interface by hand. The potentials have no explicit long-range electrostatics. PET-MAD's energies favour large dipoles more than r²SCAN's do, so it probably exaggerates differences between layers. The slab's free faces can set its gap. The melt's height is fixed by an assumed volume for each oxide, which the added thickness mostly repeats.", "note": "This is one small glass. Its step scatters from glass to glass by 0.6 to 1.2 V, depending on the layer, so only the mean of many is a prediction. A state's shares are as the DFT code divides it among the atoms, and another division would give other shares.", "zero_of_the_shifts": "The blank only adds HfO₂ to HfO₂, which should shift nothing, yet its vacuum step lies 0.26 ± 0.05 V from that of the stack with no layer, for an unknown cause. So the zero of these shifts is unsure by about that much, and those from the blank were mostly more negative than the measured ones. This layer's mean shift is negative from the blank and positive from the stack with no layer, so the calculation doesn't show which way it moves a threshold.", "threshold_shift_of_all_cells_V": {"mean": -0.062, "standard_error": 0.065, "cells": 127, "mean_from_the_stack_with_no_layer": 0.209}, "r2SCAN": {"vacuum_step_hafnia_less_silica_eV": -1.442, "slab_gap_eV": 4.332, "highest_filled_state_shares": {"O": 0.95, "Si": 0.01, "Hf": 0.03, "Sc": 0.02}, "lowest_empty_state_shares": {"O": 0.39, "Si": 0.0, "Hf": 0.37, "Sc": 0.24}, "threshold_shift_V": -0.419, "largest_force_left_eV_per_angstrom": 0.396, "dopants": {"Sc": {"effective_coordination_number": 4.71, "oxygen_bond_angstrom": 2.064, "share_of_its_oxygens_on_Si": 0.34, "share_of_its_oxygens_on_Hf": 0.79}}, "Si_O_Si_bridges": 42, "oxygens_on_one_Si": 12, "O_O_bonds": 0}, "structure_from_the_learned_potentials": {"cell_angstrom": [10.5, 10.5, 28.0], "elements": "O O O O Si O Si O O O O O Si O O Si Si Si O Si Si O O O Si O Si O O Si O O O Si O O O O O Si Si O O Si O O O O O Si Si O O O O O O Si Si O Si O O O Si Si O O Si O O Si O Hf Hf O O O O O O O O O O O O Hf O O Hf Hf O O O Hf Hf O O Hf O Hf Hf O Hf Hf Hf Hf O O Hf O Hf O O O O O O O O O O Hf O O O O Hf Hf Hf Hf O O O O Hf O Hf O O Hf O O O Sc O O Sc O Sc Sc O O O Sc O O Sc Sc O O O Sc", "tags": "01001111001000010100011011110001001000001110110010001011111100011010110121211222221112211222122211121112112111222212111121112122211212222221211111111111111111111111", "positions_angstrom": [[7.958, 3.794, 7.422], [6.14, 8.426, 9.786], [5.118, 6.359, 5.122], [9.864, 5.05, 5.871], [2.898, 9.701, 9.294], [0.763, 2.829, 9.566], [5.588, 3.014, 10.883], [4.184, 2.246, 10.912], [9.252, 0.925, 7.573], [0.346, 1.408, 5.44], [5.248, 4.234, 11.966], [6.62, 9.999, 7.436], [1.799, 3.466, 8.384], [5.679, 4.941, 7.21], [5.818, 0.955, 5.262], [8.937, 0.677, 14.057], [1.825, 1.175, 6.118], [6.133, 8.484, 11.418], [1.164, 7.209, 6.328], [4.845, 2.131, 5.813], [5.746, 4.946, 5.578], [6.208, 3.59, 9.499], [8.316, 0.348, 12.596], [1.703, 10.051, 6.123], [0.925, 1.385, 10.292], [1.204, 8.202, 12.524], [8.433, 6.609, 11.804], [7.527, 5.309, 12.115], [5.318, 7.782, 7.451], [0.31, 5.913, 6.902], [3.46, 8.271, 5.776], [1.26, 1.534, 11.881], [8.858, 8.914, 8.602], [5.643, 9.071, 8.384], [2.875, 8.773, 10.618], [2.117, 8.838, 8.202], [7.311, 4.863, 5.113], [4.976, 3.59, 5.061], [1.847, 2.175, 7.406], [2.095, 8.552, 6.603], [9.566, 7.541, 9.189], [5.081, 8.163, 14.69], [7.736, 0.422, 9.902], [9.296, 1.217, 5.943], [5.044, 0.796, 15.409], [2.976, 4.014, 9.338], [4.357, 10.012, 8.702], [9.771, 6.56, 7.928], [8.669, 6.668, 10.196], [6.4, 3.652, 7.894], [5.002, 7.804, 5.851], [8.697, 2.614, 5.367], [0.429, 7.919, 9.985], [8.28, 0.032, 5.394], [10.247, 0.358, 9.906], [4.959, 7.615, 12.1], [2.094, 6.217, 11.213], [8.992, 0.027, 8.926], [7.239, 0.616, 11.445], [9.964, 10.042, 14.448], [6.719, 10.214, 5.798], [3.318, 1.574, 5.54], [5.481, 2.404, 7.323], [9.721, 2.116, 13.938], [4.632, 7.043, 13.616], [8.514, 4.124, 5.925], [2.299, 0.616, 9.777], [6.064, 8.851, 5.174], [6.409, 4.721, 13.107], [2.214, 9.317, 16.298], [1.253, 4.799, 7.635], [1.658, 7.758, 11.027], [6.316, 2.521, 21.115], [8.832, 9.498, 18.718], [7.781, 2.519, 22.508], [10.486, 2.42, 17.24], [7.774, 0.793, 18.558], [1.063, 6.022, 21.118], [1.064, 9.526, 21.115], [1.066, 2.525, 21.125], [9.039, 9.535, 20.917], [3.827, 7.775, 22.874], [7.555, 9.201, 17.078], [7.782, 3.17, 17.281], [7.734, 7.841, 19.198], [6.633, 4.267, 22.937], [3.79, 9.536, 20.918], [0.986, 7.718, 17.218], [1.42, 4.342, 12.784], [3.826, 4.273, 22.885], [5.203, 7.77, 21.408], [7.786, 6.018, 22.507], [2.251, 3.728, 15.704], [1.388, 7.774, 22.927], [9.042, 2.522, 20.926], [5.197, 0.772, 21.407], [9.059, 2.387, 18.74], [2.584, 0.812, 18.317], [3.043, 10.02, 13.616], [10.447, 0.774, 21.41], [4.909, 0.798, 19.32], [1.101, 2.917, 14.138], [3.781, 9.559, 18.834], [6.639, 7.769, 22.933], [3.527, 6.076, 18.696], [4.022, 9.634, 15.35], [7.786, 9.523, 22.504], [3.776, 2.545, 18.83], [10.275, 0.747, 19.224], [2.178, 6.051, 17.182], [2.536, 6.022, 22.504], [6.313, 9.521, 21.118], [2.534, 2.523, 22.512], [9.073, 4.273, 22.881], [3.123, 6.55, 13.73], [1.382, 0.772, 22.936], [3.19, 2.478, 13.484], [4.894, 6.078, 17.3], [2.466, 7.995, 18.687], [10.351, 4.238, 15.216], [9.073, 0.771, 22.882], [10.283, 7.786, 19.188], [5.017, 4.258, 19.283], [1.101, 6.291, 13.436], [6.63, 0.772, 22.933], [2.386, 4.011, 18.633], [3.824, 0.774, 22.881], [1.385, 4.276, 22.939], [10.451, 7.774, 21.405], [0.979, 0.626, 17.172], [8.973, 6.188, 18.83], [10.45, 4.271, 21.413], [4.964, 9.402, 17.238], [9.04, 6.024, 20.921], [9.078, 7.776, 22.874], [3.793, 6.019, 20.921], [2.535, 9.526, 22.502], [3.791, 2.526, 20.926], [5.198, 4.268, 21.412], [9.92, 4.283, 19.175], [6.314, 6.017, 21.122], [0.928, 4.426, 17.091], [4.924, 7.78, 19.31], [1.779, 1.244, 15.415], [5.974, 10.098, 11.729], [8.532, 3.181, 15.333], [7.002, 3.716, 14.209], [5.637, 5.826, 13.969], [6.668, 0.429, 16.831], [10.316, 9.498, 17.265], [2.89, 4.336, 11.29], [1.192, 9.272, 14.277], [7.418, 5.863, 17.647], [9.754, 6.455, 12.673], [7.537, 7.969, 12.049], [6.053, 4.418, 17.508], [10.182, 6.1, 17.225], [7.925, 1.076, 15.288], [3.207, 0.993, 12.202], [6.321, 7.655, 17.746], [6.736, 2.132, 11.596], [0.833, 7.433, 15.098], [4.743, 2.849, 17.098], [3.713, 2.346, 15.399]]}, "structure_after_r2SCAN": {"cell_angstrom": [10.5, 10.5, 28.0], "elements": "O O O O Si O Si O O O O O Si O O Si Si Si O Si Si O O O Si O Si O O Si O O O Si O O O O O Si Si O O Si O O O O O Si Si O O O O O O Si Si O Si O O O Si Si O O Si O O Si O Hf Hf O O O O O O O O O O O O Hf O O Hf Hf O O O Hf Hf O O Hf O Hf Hf O Hf Hf Hf Hf O O Hf O Hf O O O O O O O O O O Hf O O O O Hf Hf Hf Hf O O O O Hf O Hf O O Hf O O O Sc O O Sc O Sc Sc O O O Sc O O Sc Sc O O O Sc", "tags": "01001111001000010100011011110001001000001110110010001011111100011010110121211222221112211222122211121112112111222212111121112122211212222221211111111111111111111111", "positions_angstrom": [[7.958, 3.794, 7.422], [6.193, 8.496, 9.778], [5.118, 6.359, 5.122], [9.864, 5.05, 5.871], [2.868, 9.805, 9.233], [0.629, 2.865, 9.442], [5.797, 2.912, 10.848], [4.65, 1.844, 10.687], [9.252, 0.925, 7.573], [0.346, 1.408, 5.44], [5.274, 4.126, 11.882], [6.62, 9.999, 7.436], [1.799, 3.466, 8.384], [5.679, 4.941, 7.21], [5.818, 0.955, 5.262], [9.153, 1.029, 13.864], [1.825, 1.175, 6.118], [6.12, 8.564, 11.398], [1.164, 7.209, 6.328], [4.845, 2.131, 5.813], [5.746, 4.946, 5.578], [6.334, 3.61, 9.498], [8.567, 0.297, 12.539], [1.703, 10.051, 6.123], [0.857, 1.459, 10.186], [1.182, 8.005, 12.332], [8.348, 6.616, 11.755], [7.503, 5.267, 12.03], [5.318, 7.782, 7.451], [0.31, 5.913, 6.902], [3.46, 8.271, 5.776], [1.183, 1.592, 11.774], [8.858, 8.914, 8.602], [5.643, 9.071, 8.384], [2.768, 9.01, 10.618], [2.117, 8.838, 8.202], [7.311, 4.863, 5.113], [4.976, 3.59, 5.061], [1.847, 2.175, 7.406], [2.095, 8.552, 6.603], [9.553, 7.545, 9.166], [4.629, 8.259, 14.496], [7.778, 0.446, 9.899], [9.296, 1.217, 5.943], [5.182, 1.101, 14.774], [2.993, 3.825, 9.396], [4.357, 10.012, 8.702], [9.771, 6.56, 7.928], [8.632, 6.699, 10.173], [6.4, 3.652, 7.894], [5.002, 7.804, 5.851], [8.697, 2.614, 5.367], [0.413, 7.936, 9.908], [8.28, 0.032, 5.394], [10.286, 0.314, 9.855], [4.834, 7.764, 11.933], [2.445, 6.369, 10.567], [8.999, 0.016, 8.905], [7.391, 0.643, 11.469], [10.462, 10.772, 14.431], [6.719, 10.214, 5.798], [3.318, 1.574, 5.54], [5.481, 2.404, 7.323], [9.705, 2.529, 13.505], [4.406, 7.111, 13.384], [8.514, 4.124, 5.925], [2.299, 0.771, 9.666], [6.064, 8.851, 5.174], [6.323, 4.802, 13.004], [2.209, 9.589, 15.894], [1.253, 4.799, 7.635], [1.73, 7.757, 10.828], [6.428, 2.78, 20.584], [8.868, 9.79, 18.211], [7.893, 2.778, 21.976], [10.536, 2.671, 16.573], [7.862, 1.093, 18.087], [1.175, 6.281, 20.587], [1.175, 9.785, 20.584], [1.178, 2.784, 20.594], [9.151, 9.794, 20.386], [3.939, 8.034, 22.343], [7.579, 9.534, 16.572], [7.918, 3.536, 16.919], [7.821, 8.095, 18.642], [6.745, 4.526, 22.406], [3.902, 9.795, 20.387], [1.052, 7.972, 16.912], [1.287, 4.511, 12.318], [3.937, 4.532, 22.353], [5.315, 8.029, 20.877], [7.898, 6.277, 21.975], [2.335, 4.051, 15.119], [1.5, 8.033, 22.396], [9.153, 2.781, 20.394], [5.309, 1.031, 20.876], [9.2, 2.645, 18.242], [2.638, 1.044, 17.851], [2.966, 10.144, 13.182], [10.559, 1.034, 20.878], [5.035, 1.05, 18.788], [1.226, 3.036, 13.626], [3.831, 9.847, 18.33], [6.75, 8.028, 22.402], [3.694, 6.348, 18.198], [3.961, 10.061, 14.922], [7.898, 9.782, 21.973], [3.896, 2.763, 18.299], [10.405, 1.032, 18.681], [2.286, 6.309, 16.755], [2.647, 6.281, 21.973], [6.425, 9.78, 20.587], [2.646, 2.782, 21.981], [9.185, 4.532, 22.35], [2.994, 6.344, 13.304], [1.493, 1.031, 22.405], [3.202, 2.783, 12.869], [4.988, 6.343, 16.754], [2.576, 8.245, 18.277], [10.487, 4.663, 14.699], [9.184, 1.03, 22.351], [10.358, 7.997, 18.717], [5.116, 4.531, 18.728], [0.868, 6.206, 13.496], [6.742, 1.031, 22.402], [2.481, 4.176, 18.1], [3.935, 1.034, 22.349], [1.497, 4.535, 22.408], [10.562, 8.034, 20.874], [1.056, 0.841, 16.586], [9.028, 6.416, 18.307], [10.561, 4.53, 20.882], [5.011, 9.779, 16.732], [9.152, 6.283, 20.39], [9.189, 8.035, 22.343], [3.905, 6.278, 20.39], [2.646, 9.785, 21.971], [3.902, 2.786, 20.395], [5.31, 4.527, 20.881], [10.077, 4.516, 18.679], [6.426, 6.276, 20.591], [1.094, 4.666, 16.646], [5.04, 8.038, 18.763], [2.317, 1.551, 15.082], [6.13, 10.149, 11.802], [8.672, 3.532, 15.024], [6.824, 3.949, 14.285], [5.527, 5.984, 13.725], [6.646, 0.759, 16.405], [10.371, 9.718, 16.857], [2.996, 4.639, 11.226], [1.209, 9.344, 13.825], [7.507, 6.168, 17.049], [9.606, 6.526, 12.703], [7.443, 7.93, 12.074], [6.153, 4.692, 16.883], [10.298, 6.302, 16.795], [8.106, 1.424, 15.037], [3.229, 1.078, 11.78], [6.402, 7.937, 17.176], [7.028, 2.207, 11.66], [0.804, 7.699, 14.854], [4.893, 3.042, 16.586], [3.958, 2.752, 14.796]]}, "run_times": ["melt and quench of 2 cells with the learned potential PET-MAD, 64 runs (164 atoms): 3,988 to 5,623 s each on 4 vCPUs (AMD EPYC).", "r²SCAN relaxation, 127 runs (164 atoms): 100 to 1,087 s each on 16 vCPUs (AMD EPYC, Intel Xeon).", "HSE06 single point, 4 runs (164 atoms): 388 to 533 s each on 16 vCPUs (AMD EPYC)."]}